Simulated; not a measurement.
{"formula": "C14H10Cl2Cu2N4", "space_group": "P2_1/c", "property": "band gap under pressure", "method": {"name": "r²SCAN+rVV10, from cells of slightly less and more volume with the shape and atoms relaxed, at 0 K", "program": "dft", "known_error": "In our tests of r²SCAN on nine mostly stiff crystals without moments, the gap's dE/d ln V was on average 1.0 eV from the measured one and its dE/dP 7 meV per GPa, though a soft crystal's error per GPa can be many times that."}, "notes": ["Its molecules, chains or layers are only weakly bound to one another, so the modulus, and any slope per GPa, is rough.", "The remaining notes are on the crystal's structure and ground state.", "r²SCAN binds monovalent Cu in halides too weakly against divalent Cu and the metal, by 0.3 to 0.5 eV for each Cu atom in our tests against measurement. So it makes the real CuCl, CuBr and CuI unstable, and halides with less Cu too stable.", "r²SCAN+rVV10 puts Cu's and Ag's filled d levels too high, so such a compound's gap is typically 0.6 to 1.1 eV too narrow, and can close."], "caution": "Some of these results are doubtful; see the notes after them.", "structure": {"cell": {"a": 6.924, "b": 17.883, "c": 6.531, "beta": 122.28}, "sites": [["Cu", "4e", 0.217, 0.2346, 0.1232], ["C", "4e", 0.0318, 0.6008, 0.633], ["C", "4e", 0.1014, 0.6459, 0.0533], ["C", "4e", 0.1684, 0.5567, 0.8327], ["C", "4e", 0.2113, 0.5799, 0.0571], ["C", "4e", 0.3596, 0.5395, 0.2829], ["C", "4e", 0.4016, 0.037, 0.7801], ["C", "4e", 0.4615, 0.5761, 0.5073], ["N", "4e", 0.0676, 0.1641, 0.8595], ["N", "4e", -0.035, 0.6854, 0.8546], ["H", "4e", -0.0009, 0.5869, 0.4556], ["H", "4e", 0.1194, 0.6689, 0.2163], ["H", "4e", 0.2481, -0.0073, 0.3138], ["H", "4e", 0.3245, 0.0678, 0.6113], ["H", "4e", 0.441, 0.6359, 0.5183], ["Cl", "4e", 0.4539, 0.2006, 0.5195]], "relaxed_in": "r²SCAN+rVV10", "starting_structure": "a measured one from the Crystallography Open Database"}, "values": {"gap_slope_with_pressure_meV_per_GPa": null, "gap_slope_with_log_volume_eV": null, "least_direct_gap_slope_with_log_volume_eV": 0.94, "hydrostatic_bulk_modulus_GPa": 15.6}, "ground_state": {"method": "r²SCAN+rVV10", "program": "dft", "energy_above_hull_meV_per_atom": 289, "band_gap_eV": 0.84, "magnetic_order": "none"}, "notes_on_the_results": {"notes": ["With 2% less and more volume (steps of 0.02 in ln V), and the shape and atoms relaxed, the pressure changes by +0.34 and −0.28 GPa, which is a bulk modulus of 15.6 GPa. Each 1% of volume changes a by 0.48%, b by 0.24% and c by 0.14%, and the angles too.", "The r²SCAN+rVV10 gap changes by −18 meV when squeezed and by −7 meV when stretched. Those make no single slope. The squeezed side alone gives a dE/d ln V of 0.88 eV and the stretched side −0.34, and neither counts as a result.", "The least direct gap changes by −19 meV when squeezed and by +18 meV when stretched, so its dE/d ln V is 0.94 eV and its dE/dP is −60.3 meV per GPa.", "A slope of under 1 eV in the volume is within the method's error, so even its sign is unsure.", "The remaining notes are on the crystal's structure and ground state.", "The crystal's relaxation moved far from the starting structure.", "Its volume ends 6% smaller than in the measured structure from which it began. The calculation leaves out thermal and zero-point expansion."]}, "run_times": {"this_property": ["r²SCAN+rVV10 relaxation in a fixed cell, 9 runs (64 atoms, 72 k-points): from 48 s (6 steps) to 3.9 min (7 steps) on 16 vCPUs, summing to 16 min.", "r²SCAN+rVV10 single point with band energies, 3 runs (64 atoms): from 42 s (48 k-points, bands at 49 k-points) to 47 s (40 k-points, bands at 50 k-points) on 16 vCPUs (Intel Xeon), summing to 2.2 min.", "Together these used 4.8 vCPU-hours."]}}